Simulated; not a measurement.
{"formula": "Cs3Bi2Br9", "space_group": "P-3m1", "property": "point defect", "of": {"defect": "interstitial Br"}, "method": {"name": "HSE06 supercell at one k-point, with the atoms held where r²SCAN+rVV10 left them after a search in PBEsol, and corrected for its size", "program": "VASP 6.6.1, with our DFT code for the band gap and the permittivities, and pydefect 0.10.1 for the correction", "known_error": "This sort of defect wasn't checked systematically, but donors' levels deeper than 0.1 eV were 0.3 eV from measured ones on average, and anion vacancies' 0.5 eV; it binds localised holes less deeply than our study in r²SCAN, by up to 2 eV in the widest gaps."}, "notes": ["Only its likeliest places were calculated, so a lower one may have been missed. Only the nearest neighbours are listed, so longer bonds may be left out.", "In such a compound of Bi, HSE06's gap may be too wide as well as too narrow, and the levels' depths err with it.", "The remaining notes are on the crystal's structure and ground state.", "Without spin–orbit coupling, the gap in r²SCAN+rVV10 of a compound of Pb, Bi or Po can be far wider than the real one, as it is in PbTe and Bi₂Te₃.", "With spin–orbit coupling a gap in r²SCAN+rVV10 is usually too narrow, so it needn't be nearer the real one than the gap without."], "caution": "Some of these results are doubtful; see the notes after them.", "values": {"host_band_gap_eV": 3.13, "stable_charges": null, "transition_levels": [{"charges": "+1/-1", "above_valence_band_eV": null, "below_conduction_band_eV": null}]}, "structure": {"cell": {"a": 7.896, "c": 9.798}, "sites": [["Cs", "1a", 0, 0, 0], ["Cs", "2d", "1/3", "2/3", 0.336], ["Bi", "2d", "1/3", "2/3", 0.8068], ["Br", "3e", 0.5, 0, 0], ["Br", "6i", 0.1638, 0.8362, 0.6593]], "relaxed_in": "r²SCAN+rVV10", "starting_structure": "a measured one from the Crystallography Open Database"}, "ground_state": {"method": "r²SCAN+rVV10", "program": "our DFT code", "energy_above_hull_meV_per_atom": 0, "magnetic_order": "none"}, "notes_on_the_results": {"notes": ["Charges from +1 to −1 were calculated, in a supercell of 56 atoms whose images lie 9.8 Å apart. There, at one mean-value k-point, away from Γ, VASP relaxed nine defect structures with PBEsol, and then, with r²SCAN+rVV10, the best at each charge that the defect held. A relaxation stops, often at its first step in the second functional, once it is predicted to gain under 4 meV more in the first or 8 meV in the second, and that gain is counted. One that runs out of steps may have up to 50 meV left. The size correction (after Kumagai and Oba) uses a static permittivity taken as 9.5 to 9.7 by axis. In our DFT code's perturbation theory with r²SCAN a polar vibration is too near zero in frequency to fix the permittivity, and that vibration is taken as real and very soft.", "VASP then ran HSE06 on three of the defect's structures and on the perfect cell, with the atoms held. Those are the states that were stable in r²SCAN or might become so, and the hybrid hasn't tested any other charge. The valence-band top is the perfect cell's highest level, moved by r²SCAN's step from its k-point to the true top, and the gap of 3.1 eV is HSE06's by our DFT code. These values leave out spin–orbit coupling, which narrows the ground state's gap by 0.85 eV.", "As the Fermi level rises through the gap, the defect's charge seems to go from +1 to −1. (+1/−1) isn't settled: at a charge of 0, the study in r²SCAN, with self-interaction taken out, traps its hole, and the hybrid binds it less than that study does, and by under 0.6 eV if at all, on a structure from that study. Whatever that state's energy, the charges +1 and −1 cross 0.76 eV above the valence-band top and 2.37 eV below the conduction-band bottom, so the acceptor level is at least that deep. The charge of +1 may not be stable at all, since the state at a charge of 0 may lie lower.", "Counting from the valence-band top, the study from r²SCAN+rVV10's energies, in the same gap, has (+1/0) unsettled at 0.03 eV; (0/−1) at 1.29 eV. That study's energy at a charge of 0 isn't plain r²SCAN's, whose self-interaction tends to spread a carrier. The trapped hole's energy is taken from its orbital, as calculated in the same structure without that carrier.", "At a charge of −1, it has 2 Bi at 2.91 to 3.16 Å, 3 Br at 3.40 to 3.45 Å and 2 Cs at 3.45 to 3.49 Å, and one Br atom has moved 1.7 Å away from it. At a charge of +1, it has 2 Br at 2.49 to 2.64 Å, and 2 Br atoms have moved 0.7 to 0.9 Å off their sites.", "With self-interaction taken out, the study in r²SCAN traps a hole 1.29 eV from the valence-band top, at a charge of 0. Methods can differ by half an eV or more on such a carrier, even on one structure.", "At a charge of +1 at least one starting structure didn't settle, or rearranged the whole cell, and is left out.", "These further numbers aren't settled. A state at a charge of 0 isn't counted, since a carrier is bound less than in r²SCAN with its self-interaction taken out. If it is counted, then by HSE06's own states, at +1, 0 and −1, the metastable (0/−1) lies 0.59 eV above the valence-band top.", "Another form of this crystal is 4 meV per atom lower, so this one may be unstable to a distortion that this supercell can't hold."]}, "run_times": {"this_property": ["Our DFT code, r²SCAN single point, 2 runs (14 atoms): 8 s (18 k-points) and 23 s (100 k-points) on 4 vCPUs (AMD EPYC).", "Our DFT code, r²SCAN single point with band energies (14 atoms, 18 k-points, bands at 45 k-points): 11 s on 16 vCPUs (AMD EPYC).", "Our DFT code, r²SCAN single point with band energies (14 atoms, 18 k-points, bands at 15 k-points): 18 s on 4 vCPUs (AMD EPYC).", "Our DFT code, HSE06 single point with band energies (14 atoms, 18 k-points, bands at 2 k-points): 85 s on 16 vCPUs (Intel Xeon).", "Our DFT code, r²SCAN single point with band energies (14 atoms, 36 k-points, bands at 4 k-points): 14 s on 4 vCPUs (Intel Xeon).", "Our DFT code, r²SCAN DFPT Γ-point phonons, permittivity and Born charges with their ground state (14 atoms, 36 k-points, further k-points of its own for the field's response): 56 s on 16 vCPUs (Intel Xeon).", "pydefect, finite-size charge corrections, 18 runs: 2 to 4 s each on 4 vCPUs (AMD EPYC), summing to 43 s.", "Its runs, timed or not, include those on the perfect crystal, and the semilocal search for the defect's structures."]}}